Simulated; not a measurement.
{"molecule": "CF2ICF2I", "what": "The cross section and rate for the ionisation of tetrafluoro-1,2-diiodoethane by electrons, with its polarisability, in the gas", "formula": "C2F4I2", "smiles": "IC(F)(F)C(F)(F)I", "about": "Each species is calculated as one molecule in vacuum, in its lowest form found. Molecules are chosen to fill series, and some have never been made.", "series": ["The ions of the ethanes XCF2CF2X, in the gas"], "method": {"structure": "The lowest form found of the neutral, a singlet, from starts that the learned potential OrbMol-v2 proposed. It was relaxed in ωB97X-D3(BJ), in PySCF.", "cross_section": "The binary-encounter-Bethe (BEB) model of Kim and Rudd (Phys. Rev. A 50, 3954), a formula with no fitted constant, on the binding and kinetic energies of Hartree–Fock orbitals from PySCF 2.15.1. Those are in def2-TZVP. The level with the largest share (71%) of the orbital that ωB97X-D3(BJ)'s ion lacks is moved to ωB97M-V's vertical ionisation energy, as is any that lies above that, and the others keep Hartree–Fock's energies, which are often too deep. The rates depend strongly on those levels, so they're rougher than the peak. It's the total over all the ions that a collision gives, but leaves out excitation followed by autoionisation. Orbitals of like energies are listed together. Atoms beyond Ne have that basis uncontracted, and SBKJC core potentials, after Huo and Kim (Chem. Phys. Lett. 319, 576). Ionisation from those cores is left out.", "on_G₀W₀'s_levels": "The same sum, on ωB97X-D3(BJ)'s orbitals in that basis, with their binding energies from PySCF's G₀W₀ (density-fitted, by analytic continuation), and with no level moved. Each estimates a band of the photoelectron spectrum, without spin–orbit coupling, though beyond about 20 eV a real band often breaks up into satellites. Levels that DFT puts deeper than 40 eV only keep DFT's energies, and are marked so. A level's make-up is Löwdin's, in the free atoms' orbitals.", "dipole_and_polarisability": "ωB97M-V without its VV10 term, in PySCF, with all electrons in x2c-TZVPPall and diffuse functions. The polarisability is the electronic part alone, from the dipole in small static fields."}, "checks_against_measurements": ["On 13 measured peak cross sections of main-group molecules (etchants, CO2 and halides of Si, Ga, Ge and Sn), BEB on Hartree–Fock's levels is off by a mean of 1.54 Å² (20.6%), and it misses the limits that were set beforehand (20% in values, 50% in their differences, and 85% of those with the right sign). Its mean signed error is -9.8%, and its largest is 3.71 Å². Its differences between related molecules are 38% off, and 10 of the 11 that are clearly not zero have the right sign. On those 13, BEB on G₀W₀'s levels is off by 22.7%, and misses the limits too. On 7 more (alcohols, oxides of nitrogen and C2H2), which are too few to judge, the two are off by 12.5% and 20.6%, or 16.1% and 19.5% with a rough value for SiMe4.", "The rates, and the cross sections away from the peak, aren't checked.", "On 240 measured photoelectron bands up to 20 eV, of 50 small closed-shell molecules with no metal (matched in order), G₀W₀ is off by a mean of 0.24 eV (1.6%) and at most 1.0 eV, which passes the limit of 3% that was set beforehand. On 58 measured first bands of closed shells, many with heavy atoms, G₀W₀ is off by a mean of 0.15 eV (1.3%) and at most 0.5 eV, which passes the limit of 3% that was set beforehand. Radicals' aren't checked.", "On 16 measured polarisabilities (of hydrides, halides, three metallocenes and OsO4), ωB97M-V is off by a mean of 0.31 Å³ (3.6%), which passes the limit of 6% that was set beforehand, as do its trends. It had no case like this one, so this counts as unchecked."], "vertical_ionisation_energy_eV": {"ωB97M-V": 10.09, "PBE0-D3(BJ)": 9.62, "r²SCAN-D4": 9.4, "B2GP-PLYP-D3(BJ)": 10.04, "CCSD(T)": 10.06}, "Hartree–Fock_orbitals_[binding_eV,kinetic_eV,electrons]": [[10.8, 15.3, 2, "moved to the ionisation energy"], [10.9, 15.4, 4], [11.1, 14.0, 2], [12.8, 39.0, 2], [14.8, 46.9, 2], [17.2, 76.4, 2], [18.5, 92.7, 4], [19.5, 87.4, 4], [20.1, 84.9, 2], [20.9, 71.0, 2], [21.1, 59.0, 2], [21.7, 79.8, 2], [22.7, 75.6, 2], [23.2, 67.4, 2], [24.6, 64.0, 2], [24.9, 22.1, 2], [27.0, 34.2, 2], [29.7, 57.5, 2], [45.0, 105.3, 4], [46.8, 94.8, 4], [312.9, 436.4, 4], [717.3, 1013.4, 8]], "BEB_cross_section_Å²": {"12 eV": 0.818, "15 eV": 2.83, "20 eV": 5.71, "30 eV": 10.2, "50 eV": 14.1, "70 eV": 15.1, "100 eV": 15.0, "200 eV": 12.3, "500 eV": 7.52, "1000 eV": 4.65}, "its_peak": {"eV": 80, "Å²": 15.2}, "BEB_rate_coefficient_for_Maxwellian_electrons_m³_per_s": {"kT = 2 eV": {"value": 4.3e-16, "with_the_methods'_highest_and_lowest_ionisation_energies": [4.3e-16, 5.2e-16]}, "kT = 3 eV": {"value": 3.4e-15, "with_the_methods'_highest_and_lowest_ionisation_energies": [3.4e-15, 3.9e-15]}, "kT = 5 eV": {"value": 2.1e-14, "with_the_methods'_highest_and_lowest_ionisation_energies": [2.1e-14, 2.3e-14]}, "kT = 10 eV": {"value": 1.1e-13, "with_the_methods'_highest_and_lowest_ionisation_energies": [1.1e-13, 1.1e-13]}}, "on_G₀W₀'s_levels": {"G₀W₀_levels_[binding_eV,kinetic_eV,electrons,make-up]": [[10.4, 17.3, 4, "97% I 5p"], [10.7, 15.2, 4, "96% I 5p"], [12.1, 48.0, 2, "44% I 5p, 29% F 2p"], [13.6, 58.7, 2, "47% F 2p, 29% I 5p"], [15.3, 77.7, 2, "73% F 2p"], [15.7, 96.3, 2, "100% F 2p"], [16.1, 91.5, 2, "98% F 2p"], [16.7, 87.2, 4, "98% F 2p"], [17.3, 85.0, 2, "95% F 2p"], [18.2, 66.9, 2, "73% F 2p"], [18.6, 51.2, 2, "48% F 2p, 25% I 5s"], [19.5, 82.2, 2, "79% F 2p"], [20.4, 77.6, 2, "73% F 2p"], [20.5, 65.8, 2, "61% F 2p, 32% C 2p"], [21.8, 24.1, 2, "69% I 5s"], [22.0, 74.5, 2, "60% F 2p"], [23.6, 23.9, 2, "54% I 5s, 24% C 2p"], [25.7, 56.0, 2, "32% C 2s"], [38.6, 105.8, 4, "82% F 2s"], [40.4, 93.4, 4, "71% F 2s"], [286.3, 435.9, 4, "100% C 1s", "DFT's"], [675.4, 1012.8, 8, "100% F 1s", "DFT's"]], "BEB_cross_section_Å²": {"12 eV": 0.947, "15 eV": 3.08, "20 eV": 6.43, "30 eV": 11.6, "50 eV": 16.0, "70 eV": 17.1, "100 eV": 16.9, "200 eV": 13.8, "500 eV": 8.43, "1000 eV": 5.2}, "its_peak": {"eV": 78, "Å²": 17.2}, "BEB_rate_coefficient_for_Maxwellian_electrons_m³_per_s": {"kT = 2 eV": 4.8e-16, "kT = 3 eV": 3.8e-15, "kT = 5 eV": 2.4e-14, "kT = 10 eV": 1.2e-13}, "agreement": "Its first level, at 10.39 eV, is within 1% of ωB97M-V's vertical ionisation energy without its spin–orbit shift. Its peak is 13% above that on Hartree–Fock's levels, and its rate at kT = 3 eV is 12% above theirs."}, "in_ωB97M-V": {"dipole_moment_D": 0.0, "mean_polarisability_Å³": 14.7}, "atoms_in_ωB97X-D3(BJ)_Å": "I 0.000 0.000 0.000; C -1.481 1.533 -0.108; F -1.358 2.193 -1.268; F -1.299 2.404 0.895; C -2.907 0.940 -0.011; F -3.029 0.277 1.148; F -3.091 0.072 -1.016; I -4.388 2.473 -0.113", "run_times": ["ωB97X-D3(BJ) relaxations of a neutral species, with its vibrations, and its single points in four functionals and with spin–orbit coupling, and its ions at that structure, its Hartree–Fock orbitals and its dipole in small fields, in PySCF (8 atoms): 1,030 s on 8 vCPUs (AMD EPYC).", "ωB97X-D3(BJ) single points of a neutral and its cation, with the neutral's Hartree–Fock orbitals and G0W0 levels, in PySCF (8 atoms): 140 s on 8 vCPUs (AMD EPYC)."]}